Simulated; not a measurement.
{"formula": "CsYZnTe3", "space_group": "Cmcm", "property": "electric field gradients and quadrupole couplings", "method": {"name": "r²SCAN+rVV10", "program": "dft", "known_error": "In our tests on 74 crystals, 83 quadrupole couplings of various elements lay typically 10% from the measured ones, and within 25% four times in five, though small ones can be far off."}, "notes": ["The gradients are for atoms at rest. Vzz is the tensor's principal value of largest size. A coupling is the size of eQVzz/h, for the isotope's tabulated quadrupole moment Q (Stone, IAEA, INDC(NDS)-0833, 2021). A site's number counts its element's sites in the structure's order.", "Spin–orbit coupling is left out, which can move the gradients at and beside Te. In our tests it moved some heavy elements' by next to nothing, and Bi's in Bi₂Se₃ by over half.", "The remaining notes are on the crystal's structure and ground state.", "The gap in r²SCAN+rVV10 is typically 20 to 30% too narrow, by our tests.", "With spin–orbit coupling a gap in r²SCAN+rVV10 is usually too narrow, so it needn't be nearer the real one than the gap without."], "structure": {"cell": {"a": 4.385, "b": 16.731, "c": 11.638}, "sites": [["Cs", "4c", 0, 0.2557, 0.25], ["Y", "4a", 0, 0, 0], ["Zn", "4c", 0, 0.5404, 0.25], ["Te", "4c", 0, 0.9419, 0.25], ["Te", "8f", 0, 0.3768, 0.5574]], "relaxed_in": "r²SCAN+rVV10", "starting_structure": "a measured one from the Crystallography Open Database"}, "values": {"sites": {"Cs": {"Vzz_1e21_V_per_m2": 3.57, "asymmetry": 0.42, "isotope": "133Cs", "quadrupole_coupling_size_MHz": 0.296, "highest_NQR_line_MHz": 0.062}, "Y": {"Vzz_1e21_V_per_m2": 2.89, "asymmetry": 0.26}, "Zn": {"Vzz_1e21_V_per_m2": -2.71, "asymmetry": 0.53, "Vzz_axis": "along c", "isotope": "67Zn", "quadrupole_coupling_size_MHz": 8.0, "highest_NQR_line_MHz": 2.29}, "Te1": {"Vzz_1e21_V_per_m2": 16.0, "asymmetry": 0.59}, "Te2": {"Vzz_1e21_V_per_m2": 22.8, "asymmetry": 0.0}}}, "ground_state": {"method": "r²SCAN+rVV10", "program": "dft", "energy_above_hull_meV_per_atom": 0, "magnetic_order": "none"}, "run_times": {"this_property": ["r²SCAN+rVV10 single point with electric field gradients (12 atoms, 120 k-points): 24 s on 4 vCPUs (AMD EPYC)."]}}